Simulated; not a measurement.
{"formula": "C20H28CuN10O8", "space_group": "P-1", "property": "Bader charges", "method": {"name": "r²SCAN+rVV10, with Bader's analysis of the density", "program": "our DFT code", "known_error": "In our tests on over 100 crystals, our DFT code's and VASP's mean charges of an element differed by 0.01 e in the median, and by about 0.3 e at most, in perchlorates, where our DFT code's match a calculation with all the electrons."}, "notes": ["Sites are numbered by element in the order of the structure's list, and are given only where an element's atoms differ by 0.05 e or more.", "A Bader charge is not an oxidation state: in a salt it's usually smaller, and in an alloy it also counts how the atoms share the space.", "Our own script averages the atoms' charges, and gives any maximum of the density on a bond between two like atoms of a non-metal or metalloid to those atoms.", "The remaining notes are on the crystal's structure and ground state.", "Without a U, the gap in r²SCAN+rVV10 of a compound with moments on an open d shell can be several times too narrow.", "r²SCAN+rVV10 can choose the wrong magnetic order, or give one to a crystal that really has none."], "caution": "The crystal's structure or ground state is in some doubt; see the notes after the results.", "values": {"mean_charges_e": {"Cu": 1.18, "C": 0.54, "O": -0.73, "N": -0.88, "H": 0.1}, "charges_of_unlike_sites_e": {"C1": 0.42, "C2": 0.32, "C3": 1.05, "C4": 0.34, "C5": 1.06, "C6": 0.52, "C7": 0.52, "C8": 0.43, "C9": 0.35, "C10": 0.36, "O1": -0.58, "O2": -0.61, "O3": -0.59, "O4": -1.14, "N1": -1.3, "N2": -1.34, "N3": 0.87, "N4": -1.3, "N5": -1.34, "H1": 0.13, "H2": 0.15, "H3": 0.19, "H4": 0.1, "H5": 0.19, "H6": 0.07, "H7": 0.13, "H8": 0.09, "H9": 0.01, "H10": 0.04, "H11": 0.12, "H12": 0.09, "H13": 0.03, "H14": 0.03}, "mean_basin_volumes_Å3": {"Cu": 9.9, "C": 9.0, "O": 15.2, "N": 10.5, "H": 6.0}}, "structure": {"cell": {"a": 8.407, "b": 8.717, "c": 10.203, "alpha": 83.81, "beta": 66.08, "gamma": 61.66}, "sites": [["Cu", "1a", 0, 0, 0], ["C", "2i", 0.0623, 0.0424, 0.691], ["C", "2i", 0.1083, 0.1399, 0.5823], ["C", "2i", 0.1087, 0.2286, 0.7766], ["C", "2i", 0.2062, 0.3762, 0.5539], ["C", "2i", 0.2809, 0.6192, 0.9046], ["C", "2i", 0.4182, 0.3163, 0.5287], ["C", "2i", 0.4011, 0.7353, 0.3276], ["C", "2i", 0.4385, 0.7706, 0.8524], ["C", "2i", 0.4225, 0.402, 0.1825], ["C", "2i", 0.4401, 0.6843, 0.1764], ["O", "2i", 0.1109, 0.3713, 0.085], ["O", "2i", 0.1439, 0.2208, 0.265], ["O", "2i", 0.1985, 0.0936, 0.0678], ["O", "2i", 0.4136, 0.3488, 0.6633], ["N", "2i", 0.062, 0.0999, 0.8115], ["N", "2i", 0.1369, 0.2571, 0.638], ["N", "2i", 0.1511, 0.2289, 0.1389], ["N", "2i", 0.254, 0.7817, 0.9079], ["N", "2i", 0.4752, 0.5044, 0.8511], ["H", "2i", 0.0242, 0.9401, 0.6924], ["H", "2i", 0.1217, 0.1395, 0.4727], ["H", "2i", 0.1235, 0.301, 0.8463], ["H", "2i", 0.1109, 0.5078, 0.6118], ["H", "2i", 0.1675, 0.5801, 0.9378], ["H", "2i", 0.1941, 0.3764, 0.4516], ["H", "2i", 0.2639, 0.4648, 0.2203], ["H", "2i", 0.3046, 0.7493, 0.1587], ["H", "2i", 0.2975, 0.6951, 0.4091], ["H", "2i", 0.3354, 0.8783, 0.344], ["H", "2i", 0.4574, 0.8854, 0.8468], ["H", "2i", 0.4541, 0.2769, 0.9011], ["H", "2i", 0.4794, 0.3891, 0.447], ["H", "2i", 0.5106, 0.1763, 0.4892]], "relaxed_in": "r²SCAN+rVV10", "starting_structure": "a measured one from the Crystallography Open Database"}, "ground_state": {"method": "r²SCAN+rVV10", "program": "our DFT code", "energy_above_hull_meV_per_atom": 336, "magnetic_order": "ferromagnetic", "kind_of_order_is_decided_in_this_method": false}, "notes_on_the_results": {"notes": ["The basins leave out 3% of the cell, where the density is under 0.001 electrons per bohr³.", "The remaining notes are on the crystal's structure and ground state.", "Its volume ends 6% smaller than in the measured structure from which it began. The calculation leaves out thermal and zero-point expansion.", "The magnetic order is undecided, since the lowest states are too close to rank with confidence. The spins lie 8.4 Å or more apart and hardly couple, so they would be paramagnetic at all but the lowest temperatures."]}, "run_times": {"this_property": ["Our DFT code, r²SCAN+rVV10 single point with Bader charges (67 atoms, 80 k-points, spin-polarised): 2.3 min on 16 vCPUs (AMD EPYC)."]}}